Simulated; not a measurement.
{"formula": "Y2Cr2O7", "space_group": "C2/m", "property": "relaxed structure and formation energy", "method": {"name": "r²SCAN+U (U = 1 eV on Cr)", "program": "dft", "known_error": "On oxides and halides with a U in our tests, it missed measured formation enthalpies by 0.03 eV per atom and volumes by 1% on average. Its competing phases and elements may have used any of our builds. Put on one zero, their energies agreed within 0.13 meV per atom in nine of ten, but about one magnetic run in fifty ended in another state."}, "notes": ["A learned potential took the relaxation's first steps, and DFT finished it. No distortion of lower symmetry was looked for, except any that an order of spins or orbitals brings, so the crystal may be unstable against one.", "The hull is built from a list of measured and predicted phases of these elements, in the same method. Most of those were relaxed by a learned potential and then loosely by DFT, which in a few left the potential's cell as it was.", "The energies of the metals with a U, and of O₂, F₂ and Cl₂, each have a shift that is fitted to measured formation enthalpies.", "A label such as O1 counts that element's sites, in the structure's order.", "The formation energy is relative to hcp Y (ferromagnetic in r²SCAN, unlike the real metal; the moments lower that metal by about 40 meV per Y atom), Cr's fitted energy and O₂'s fitted energy.", "Its gap is called direct or indirect in the zone of the magnetic cell, which is twice as large as the crystal's primitive cell and folds its bands.", "In our tests on oxides, the gap in r²SCAN with a U missed measured ones by 0.5 eV on average, and was about as often too wide as too narrow.", "r²SCAN+U can choose the wrong magnetic order, or give one to a crystal that really has none."], "caution": "Some of these results are doubtful; see the notes after them.", "structure": {"cell": {"a": 6.769, "b": 9.311, "c": 5.052, "beta": 101.22}, "sites": [["Y", "4g", 0, 0.3083, 0], ["Cr", "4i", 0.2393, 0, 0.4044], ["O", "2c", 0, 0, 0.5], ["O", "4i", 0.4112, 0, 0.7214], ["O", "8j", 0.234, 0.1592, 0.2114]], "relaxed_in": "r²SCAN+U (U = 1 eV on Cr)", "before_relaxation": {"source": "a calculated one from the Alexandria database", "space_group": "C2/m", "cell": {"a": 6.678, "b": 9.54, "c": 5.19, "beta": 101.04}, "sites": [["Y", "4g", 0, 0.31, 0], ["Cr", "4i", 0.2482, 0, 0.3981], ["O", "2c", 0, 0, 0.5], ["O", "4i", 0.4262, 0, 0.7181], ["O", "8j", 0.2295, 0.1601, 0.2073]]}}, "values": {"formation_energy_eV_per_atom": -2.882, "energy_above_hull_meV_per_atom": 107, "band_gap_eV": 2.05, "gap_is_direct": true, "least_direct_gap_eV": 2.05, "density_g_per_cm3": 4.19, "volume_Å3_per_atom": 14.2, "magnetic_order": "antiferromagnetic", "kind_of_order_is_decided_in_this_method": true, "net_moment_μB_per_formula_unit": 0.0, "dimensions_of_bonding": 3, "is_polar": false, "nearest_neighbours_Å": {"Cr–O": 1.77, "Y–O": 2.22}, "neighbours": {"Y": "6 O (2 at 2.22, 2 at 2.28 and 2 at 2.29 Å)", "Cr": "5 O (4 at 1.77 to 1.79 and 1 at 2.57 Å) [CrO₄ tetrahedron, angles 103 to 116°]", "O1": "2 Cr at 1.78 Å (180° apart)", "O2": "2 Cr at 1.79 and 2.57 Å and 2 Y at 2.28 Å", "O3": "1 Cr at 1.77 Å and 2 Y at 2.22 and 2.29 Å"}, "shortest_distances_of_other_pairs_Å": {"Y–Cr": 3.45, "Cr–Cr": 3.47, "Y–Y": 3.55}, "lowest_mixture_of_other_formulas": [{"formula": "YCrO4", "space_group": "I4_1/amd", "share_of_atoms": 0.545, "formation_energy_eV_per_atom": -2.792, "structure_is_from": "the Materials Project"}, {"formula": "YCrO3", "space_group": "Pnma", "share_of_atoms": 0.455, "formation_energy_eV_per_atom": -3.226, "structure_is_from": "the Materials Project"}], "energy_above_that_mixture_meV_per_atom": 107}, "notes_on_the_results": {"notes": ["Through its 6 O, Y shares edges with 3 Y and 2 Cr, and corners with 4 Cr. Through its 5 O, Cr shares edges with 2 Y and 1 Cr, and corners with 4 Y and 1 Cr (Cr–O–Cr 180°).", "Another structure of this formula, one built by analogy with a form of Y₂Mn₂O₇, in space group I4_1/a, lies 69 meV per atom below the crystal. That structure has a formation energy of −2.951 eV per atom and 11.2 Å³ per atom, and is listed with 22 atoms in its primitive cell. On its own mesh of k-points, that structure's gap is 0.4 eV in r²SCAN+U (a full calculation may find another magnetic order, and a gap that differs by about 1 eV).", "The relaxed crystal is itself among the listed phases, one built by analogy with a form of Y₂V₂O₇.", "Occupations of the d shells' natural orbitals, out of 1 for each spin, with U = 1 eV on Cr: Cr, majority 0.97, 0.96, 0.36 × 2, 0.32 and minority 0.30 × 2, 0.27, 0.20, 0.19.", "The electrons with a U may settle in several states, and this is the lowest that a search found in this cell."]}, "run_times": {"relaxation_and_ground_state": ["The learned potential PET-OMat, first guess at the structure, which DFT may not use (11 atoms): 8 s on 4 vCPUs (Intel Xeon).", "r²SCAN+U single point, 14 runs: from 7 s (11 atoms, 64 k-points, spin-polarised) to 30 s (22 atoms, 32 k-points, spin-polarised, light settings) on 4 vCPUs, summing to 4.1 min.", "r²SCAN+U single point, 7 runs (spin-polarised): from 7 s (22 atoms, 32 k-points, light settings) to 26 s (22 atoms, 140 k-points) on 16 vCPUs, summing to 1.8 min.", "r²SCAN+U search for the lowest filling of the orbitals, 2 runs (spin-polarised, light settings): 12 s (11 atoms, 3×3×3 k-mesh) and 14 s (22 atoms, 12 k-points) on 4 vCPUs (AMD EPYC).", "r²SCAN+U relaxation, 2 runs (spin-polarised): 10 s (11 atoms, 64 k-points, 8 steps) and 22 s (22 atoms, 36 k-points, 6 steps) on 16 vCPUs.", "r²SCAN+U single point with band energies, 2 runs (22 atoms, 140 k-points, spin-polarised): 19 s (bands at 45 k-points) and 34 s (bands at 130 k-points) on 16 vCPUs (AMD EPYC).", "Together these used 69 vCPU-minutes."]}}